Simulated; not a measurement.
{"formula": "RbBa4Sb3O", "space_group": "I4/mcm", "property": "surface energy and band edges", "of": {"face": "(1 0 1)", "termination": "half a plane of RbBa2, with Sb at 0.91 Å beneath it as cut"}, "method": {"name": "r²SCAN+rVV10 on a slab, with HSE06 for the band edges that are marked so", "program": "dft", "known_error": "In our tests on ten faces, ionisation energies were on average 0.4 eV off in HSE06 and 0.8 in r²SCAN, and up to 1.1 and 1.7 too low (MgO), and seven faces' affinities 0.3 and 0.4 eV off on average, and up to 0.9 and 1.2; the surface energy is untested."}, "notes": ["The band edges given are the crystal's own.", "The surface stress is rough: in our test on one face of a metal, it went from 0.8 to 1.9 N/m with the mesh and the thickness.", "The cut leaves half of one plane on each side, and a face that ends in a whole plane can have very different values.", "The slab is bare and stoichiometric. A learned potential (PET-OMat) chose its cut and starting positions, from which r²SCAN+rVV10 relaxed it, with its middle held. A reconstruction may have been missed.", "The values leave out spin–orbit coupling.", "The remaining notes are on the crystal's structure and ground state.", "Without spin–orbit coupling, a narrow gap in r²SCAN+rVV10 of a compound of Sb, Te, Hg or Tl can be too wide as well as too narrow."], "caution": "Some of these results are doubtful; see the notes after them.", "values": {"surface_energy_J_per_m2": 0.68, "ionisation_energy_eV": 2.75, "electron_affinity_eV": 1.58, "ionisation_energy_hse06_eV": 2.88, "electron_affinity_hse06_eV": 1.33, "work_function_eV": 2.74, "gap_at_face_eV": 0.0, "tensile_surface_stress_averaged_over_directions_N_per_m": 0.4, "outer_atoms_move_out_from_slab_middle_A": {"Rb": 0.04, "Ba": -0.3}}, "structure": {"cell": {"a": 8.954, "c": 16.461}, "sites": [["Rb", "4c", 0, 0, 0], ["Ba", "16l", 0.1577, 0.6577, 0.1549], ["Sb", "4a", 0, 0, 0.25], ["Sb", "8h", 0.3863, 0.8863, 0], ["O", "4b", 0, 0.5, 0.25]], "relaxed_in": "r²SCAN+rVV10", "starting_structure": "a calculated one from the Materials Project", "slab": {"atoms": 108, "thickness_A": 23.6, "surface_cell": {"a": 10.38, "b": 16.38, "gamma": 99.4}}}, "ground_state": {"method": "r²SCAN+rVV10", "program": "dft", "energy_above_hull_meV_per_atom": 0, "magnetic_order": "none"}, "notes_on_the_results": {"notes": ["The face has states of its own at the Fermi level. Moments or a larger reconstruction could open a gap and lower the energy.", "HSE06 was run on a mesh that is coarse for a slab with no gap, so its band edges are less sure.", "The cut breaks 9.5 Ba–Sb (3.54 to 3.72 Å), 3.6 Rb–Sb (3.61 to 4.12 Å) and 1.2 Sb–Sb (2.88 Å) bonds per nm², besides 7.2 Rb–Ba (4.23 Å) contacts, for the two new faces together.", "Another cut of this face, which the learned potential puts about as low or lower, wasn't calculated to the end or failed a check."]}, "run_times": {"this_property": ["The learned potential PET-OMat, first guess at the structure, which DFT may not use (18 atoms): 6 s on 4 vCPUs (Intel Xeon).", "The learned potential PET-OMat, screening and relaxations of candidate slabs, 3 runs (at most 128 atoms): from 89 s (1 face) to 6.5 min (13 faces) on 16 vCPUs (AMD EPYC), summing to 9.8 min.", "r²SCAN+rVV10 relaxation in a fixed cell (54 atoms, 2 k-points, cell with vacuum, 5 steps): 55 s on 4 vCPUs (AMD EPYC 9R45).", "r²SCAN+rVV10 relaxation in a fixed cell, 6 runs (cell with vacuum): from 55 s (54 atoms, 4 k-points, 6 steps) to 5.9 min (108 atoms, 12 k-points, 4 steps) on 16 vCPUs, summing to 15 min.", "r²SCAN+rVV10 single point (54 atoms, 8 k-points, cell with vacuum): 4 s on one H100 GPU.", "r²SCAN+rVV10 single point, 3 runs (18 atoms): from 18 s (64 k-points) to 32 s (63 k-points) on 4 vCPUs, summing to 82 s.", "r²SCAN+rVV10 single point, 12 runs: from 16 s (54 atoms, 2 k-points, cell with vacuum) to 7.2 min (108 atoms, 24 k-points, cell with vacuum) on 16 vCPUs, summing to 27 min.", "r²SCAN+rVV10 single point with band energies, 2 runs (cell with vacuum): 3.4 min (72 atoms, 9 k-points, bands at 12 k-points) and 4.2 min (90 atoms, 8 k-points, bands at 14 k-points) on 16 vCPUs (AMD EPYC).", "r²SCAN+rVV10 single point with band energies, 2 runs (18 atoms, bands at 1 k-point): 16 s (16 k-points) and 17 s (3×3×3 k-mesh) on 4 vCPUs (AMD EPYC).", "HSE06 single point with band energies (18 atoms, 3×3×3 k-mesh, bands at 2 k-points): 24 s on 32 vCPUs (AMD EPYC).", "HSE06 single point, 3 runs (cell with vacuum): from 2.0 min (54 atoms, 2 k-points) to 9.6 min (72 atoms, 4 k-points) on 16 vCPUs (AMD EPYC), summing to 17 min.", "Together these used 21 vCPU-hours and 4 s of an H100.", "These runs were for 4 cuts of its faces together."]}}